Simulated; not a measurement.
{"formula": "CsSb4O6Br", "space_group": "P6/mmm", "property": "refractive index and optical absorption", "method": {"name": "r²SCAN+rVV10 by independent particles, moved to HSE06's gap, without excitons, local fields, phonons or spin–orbit coupling", "program": "dft", "known_error": "In our tests on 54 crystals with direct gaps over 1.2 eV, it missed the refractive index measured below the gap by 3% on average, while Abbe numbers were about a quarter too high, and absorption near the edge was often only half the measured."}, "notes": ["If p, d or f levels of Sb form a band edge, spin–orbit coupling mixes them, which can brighten a weak or forbidden transition, though not one that parity forbids.", "The onsets share the error of HSE06's gap. In our tests on 31 oxides and halides of Zn, Cd, Ga, In, Ge, Sn or Sb, HSE06's gap was nearly always narrower than the measured one, by 0.55 eV on average.", "The remaining notes are on the crystal's structure and ground state.", "The gap in r²SCAN+rVV10 is typically 20 to 30% too narrow, by our tests."], "caution": "Some of these results are doubtful; see the notes after them.", "values": {"refractive_index_at_long_wavelengths": 1.97, "electronic_permittivity": 3.87, "refractive_index_at_589_nm": 2.04, "refractive_index_at_589_nm_by_polarisation": {"across c": 2.09, "along c": 1.92}, "birefringence_at_long_wavelengths": 0.141, "birefringence_at_589_nm": 0.168, "abbe_number": 19, "onset_of_direct_absorption_at_1_per_μm_eV": 4.1, "onset_above_band_gap_eV": 0.33, "onset_of_direct_absorption_at_10_per_μm_eV": 4.15, "direct_absorption_at_589_nm_per_μm": 0, "efficiency_of_an_ideal_solar_cell_0.5_μm_thick_by_direct_absorption_percent": 0.0}, "structure": {"cell": {"a": 5.746, "c": 9.559}, "sites": [["Cs", "1a", 0, 0, 0], ["Sb", "4h", "1/3", "2/3", 0.2943], ["O", "6i", 0.5, 0, 0.1832], ["Br", "1b", 0, 0, 0.5]], "relaxed_in": "r²SCAN+rVV10", "starting_structure": "a calculated one, made by putting other elements into a structure from the Materials Project or the Crystallography Open Database and relaxing it with the learned potential PET-OMat"}, "ground_state": {"method": "r²SCAN+rVV10", "program": "dft", "energy_above_hull_meV_per_atom": 55, "magnetic_order": "none"}, "notes_on_the_results": {"notes": ["Every transition is moved up by 0.65 eV, which makes the least direct gap 4.00 eV, as in HSE06. The band gap in HSE06 is 3.76 eV, and without phonons nothing is absorbed between the two.", "The transition across r²SCAN+rVV10's least direct gap, at Γ, is forbidden or nearly so: its Kane energy 2|p|²/m is under 0.01 eV. The first transition at that point whose mean Kane energy is 1 eV or more lies 0.17 eV higher.", "The polarisations' onsets lie close together: their spread, from where one reaches 1 per μm to where all do, is 0.07 eV.", "Up to 11 eV, the mean ε₂, smoothed by 0.1 eV, has peaks of 2.7 at 4.3 eV, 5.1 at 5.4 eV, 6.7 at 6.1 eV and 3.8 at 7.5 eV.", "Spin–orbit coupling, which is left out, narrows the least direct gap by 0.10 eV, and may move the onsets by as much."]}, "run_times": {"this_property": ["HSE06 single point with band energies (12 atoms, 32 k-points, bands at 3 k-points): 21 s on 16 vCPUs (Intel Xeon).", "r²SCAN+rVV10 single point with independent-particle optics (12 atoms, 75 k-points, 108 bands, k·p interpolation between the k-points): 53 s on 4 vCPUs (Intel Xeon).", "r²SCAN+rVV10 single point with independent-particle optics (12 atoms, 75 k-points, 1 k-point for the optics, 24 empty bands): 21 s on 4 vCPUs (Intel Xeon).", "Together these used 11 vCPU-minutes."]}}